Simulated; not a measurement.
{"formula": "Hf3N4", "space_group": "R-3m", "property": "large polarons", "method": {"name": "r²SCAN, by Fröhlich's model and Feynman's solution of it, from the band masses, the Born charges and the vibrations at Γ", "program": "dft", "known_error": "In our tests on six simple semiconductors and halides, the electrons' coupling lay within 20% of the value that follows from measurements in five (listed by Devreese, arXiv:cond-mat/0004497) and was half of it in CuCl (whose measured phonon we took from memory), and holes, edges of d or f bands and compounds of Pb, Bi or Po weren't tested."}, "notes": ["Spin–orbit coupling is left out. Where an edge is made of the levels of Hf, other than s levels, it can change that carrier's mass severalfold, and the other values change with the mass.", "Masses are in electron masses, at the polar phonons' energy from each band edge, and α is the Fröhlich coupling. The model leaves out short-range forces, which can trap a carrier whatever its α.", "Here k is in the reciprocal vectors of the cell that is given.", "The remaining notes are on the crystal's structure and ground state.", "The gap in r²SCAN is typically 20 to 30% too narrow, by our tests."], "caution": "Some of these results are doubtful; see the notes after them.", "values": {"electron_frohlich_coupling": 1.21, "electron_polaron_binding_meV": 83, "electron_polaron_mass_m_e": 0.8, "hole_frohlich_coupling": 0.92, "hole_polaron_binding_meV": 63, "hole_polaron_mass_m_e": 0.5, "mean_longitudinal_polar_phonon_meV": 68}, "structure": {"cell": {"a": 3.395, "c": 25.241}, "sites": [["Hf", "3a", 0, 0, 0], ["Hf", "6c", 0, 0, 0.2219], ["N", "6c", 0, 0, 0.1322], ["N", "6c", 0, 0, 0.3781]], "relaxed_in": "r²SCAN", "starting_structure": "a calculated one from the Alexandria database"}, "ground_state": {"method": "r²SCAN", "program": "dft", "energy_above_hull_meV_per_atom": 79, "magnetic_order": "none"}, "notes_on_the_results": {"notes": ["ε∞ is 8.78 and ε₀ is 62.1, and 1/ε∞ − 1/ε₀, as a mean over directions, is 0.0973. The longitudinal polar modes that screen most lie between 54 and 97 meV.", "Electrons, at the zone-boundary point k = (0, 0.5, 1): the conductivity mass is 0.62, and α uses ⟨√m⟩² = 0.73. Summed over the polar modes, α is 1.21, and with a mean phonon of 68 meV the length √(ħ/2mω) is 8.7 Å. The polaron is bound by 83.3 meV, and its mass is 0.80. With the band's anisotropy, the coupling is taken to add to the polaron's mass as α = 1.46 would in a round band. By direction and band, the masses run from about 0.41 to 3.6 or more, so one mass stands for them only roughly.", "Holes, at Γ: the conductivity mass is 0.42, and α uses ⟨√m⟩² = 0.43. Summed over the polar modes, α is 0.92, and with a mean phonon of 68 meV the length √(ħ/2mω) is 11.5 Å. The polaron is bound by 63.2 meV, and its mass is 0.50.", "With so narrow a calculated gap, ε∞ and a light band's mass can be far off, and the polarons' values with them.", "The remaining notes are on the crystal's structure and ground state.", "The crystal lies 79 meV per atom above another structure of this formula, one from OQMD in space group C2/m."]}, "run_times": {"this_property": ["r²SCAN DFPT Γ-point phonons, permittivity and Born charges with their ground state (7 atoms, 256 k-points, further k-points of its own for the field's response): 28 s on 16 vCPUs (Intel Xeon).", "r²SCAN single point with band energies, 2 runs (7 atoms, 121 k-points): 15 s (bands at 98 k-points) and 15 s (bands at 56 k-points) on 4 vCPUs (Intel Xeon).", "Together these used 9.5 vCPU-minutes."]}}